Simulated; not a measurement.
{"formula": "Sr3Ag2Ga9", "space_group": "Immm", "property": "optical response and colour of a metal", "method": {"name": "r²SCAN", "program": "dft", "known_error": "In our tests on 21 metals, its reflectance near 633 nm missed the measured one by 4 percentage points in the median, but by 19 to 28 in copper, TiN and AuAl₂, and in an earlier test by 38 in VN."}, "notes": ["The spectrum is that of independent particles, without local fields or spin–orbit coupling. The free electrons' damping isn't calculated, but taken as 0.1 eV. The transitions between bands are smeared by 0.1 eV, and their lifetimes, which would smooth peaks and dips, are left out.", "A reflectance is a flat surface's at normal incidence, and the colour is that of its mirror reflection in daylight. They and ε are means over polarisations. The film is free-standing and has that mean ε, and the sunlight is AM1.5G. The sphere is far smaller than the wavelength, and a value for a range is a mean over photon energy.", "The lowest plasmon is taken as the first energy at which ε₁ rises through zero with an ε₂ under 2, or under 5 if that zero is sharp. The strongest peak of energy loss can lie far higher. Over 8 eV ε₁ often grazes zero, so the plasmon can be many eV wide, and another zero could have counted. Its energy hasn't been tested against measurement."], "structure": {"cell": {"a": 4.452, "b": 9.822, "c": 13.332}, "sites": [["Sr", "2a", 0, 0, 0], ["Sr", "4i", 0, 0, 0.3046], ["Ag", "4h", 0, 0.1969, 0.5], ["Ga", "2d", 0.5, 0, 0.5], ["Ga", "8l", 0, 0.2749, 0.1457], ["Ga", "8l", 0, 0.3659, 0.3389]], "relaxed_in": "r²SCAN", "starting_structure": "a calculated one from the Alexandria database"}, "values": {"unscreened_plasma_energy_of_free_electrons_eV": 3.51, "least_unscreened_plasma_energy_over_polarisations_eV": 2.78, "polarisation_of_plasmon_and_onset": "along a", "lowest_plasmon_eV": 12.51, "interband_onset_eV": null, "reflectance_percent": {"450 nm": 63, "550 nm": 62, "633 nm": 61, "650 nm": 61}, "permittivity_at_633_nm": {"ε1": -4.2, "ε2": 29}, "interband_ε2": {"0.5 eV": 60, "0.75 eV": 46, "1 eV": 33, "1.25 eV": 31, "1.5 eV": 33, "2 eV": 28, "3 eV": 15, "5 eV": 4.5}, "plasmonic_quality_−ε1/ε2_at_633_nm": 0.15, "colour_CIELAB": {"L*": 83, "a*": -1, "b*": -1, "C*": 1}, "sunlight_absorbed_by_an_opaque_piece_percent": 38, "daylight_through_a_10_nm_film_percent": 16, "width_of_hyperbolic_range_eV": 0.0, "absorption_of_a_small_sphere_in_water_um2_per_um3": {"400 to 700 nm": 12, "700 to 1350 nm": 4.4}, "mean_interband_ε2_from_800_to_2500_nm": 39}, "ground_state": {"method": "r²SCAN", "program": "dft", "energy_above_hull_meV_per_atom": 41, "magnetic_order": "none"}, "notes_on_the_results": {"notes": ["The free electrons' plasma energy is 3.51 eV (4.1 along a, 2.8 along b and 3.5 along c). The plasmon is given for light polarised along a, where the crystal conducts best. That polarisation's ε₁ first rises through zero at 1.24 eV, but with an ε₂ of 25 that is too damped to count as a plasmon. The lowest zero that is sharp, or has little loss, is the plasmon at 12.51 eV.", "For light polarised along a, the ε₂ of the transitions between bands is already over 1 at 0.3 eV, the lowest energy that is looked at, so no onset is given. A clear window, in which it stays under 1 just above the plasmon, is looked for only where the plasmon lies under 5 eV.", "At 633 nm, by axis, ε is 3.5 + 21i along a, −13 + 33i along b and −3.6 + 34i along c. Depending on the polarisation, it reflects 52% along a, 69% along b and 64% along c, a contrast of 17 points.", "The absorption of a small sphere of it in water has no strong, clear peak between 0.5 and 5 eV, but rises to 111 μm² per μm³ by 5 eV. The sphere's plasmon needs ε₁ near −3.5 and a small ε₂.", "From 0.40 eV to 1.24 eV, ε₁ is negative for one polarisation and positive for another, and that is the widest of several such stretches. But to count as hyperbolic it has to be larger in size than ε₂ in both, and no such range is 0.05 eV wide. Within that stretch it comes nearest at 1.03 eV, where ε is −8.7 + 26i along a, 14 + 45i along b and −6.1 + 29i along c."]}, "run_times": {"this_property": ["r²SCAN single point with independent-particle optics (14 atoms, 288 k-points, 144-point k-mesh for the optics, 192 bands, k·p interpolation between the k-points): 54 s on 16 vCPUs (AMD EPYC)."]}}